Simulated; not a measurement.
{"formula": "Sc2Te3", "space_group": "Fddd", "property": "barrier to an ion's migration", "of": {"ion": "Sc", "charge": 3, "mechanism": "vacancy", "path": "the easiest that leads in all three directions"}, "method": {"name": "r²SCAN+rVV10 in a supercell, on paths from nudged elastic bands in the learned potential PET-MAD", "program": "The DFT code, with UPET 0.3.1 and ASE 3.30 for the paths"}, "notes": ["The barrier is the least energy, above the lowest form of one isolated vacancy, at which the hops that were found join into one network in three directions. The energy to make the vacancy, its binding to other defects, and zero-point motion are left out.", "The potential's own figures and the size corrections come from structures that the learned potential PET-MAD relaxed and DFT didn't. The potential was trained on r²SCAN, and has no notion of charge.", "Each energy has its own size correction, for the strain between the defect and its periodic copies, which the potential finds in a cell of 240 atoms. By a sum over point charges, the charge's interaction with its copies makes the barrier too high by about 1.3 eV divided by the static permittivity, which wasn't calculated.", "An element's sites are numbered in the order in which the structure lists them.", "The search follows a limited number of forms and hops, and can miss a lower path.", "Fixed settings of the search for hops, unless a run says otherwise: BFGS relaxes the defect's forms to 0.015 eV/Å or for 150 steps, whichever comes first. Each hop is first relaxed halfway along, in up to 5 of the roomiest ways past the atoms in between. Only hops that may bear on a barrier, and a few more, get a band, by one of those ways. Another way gets one only if its middle lies below that band's top, so a lower way can be missed. A band starts with 5 to 9 images between its ends, and has springs of 1 eV/Å² and the improved tangent. FIRE moves it to 0.3 eV/Å or for 25 steps, and then, with its top image climbing and looser limits for the others, to 0.04 eV/Å or for 80 steps. A band that passes a resting place is split there. A top image that hasn't settled is then moved on its own, by BFGS. A hop is given up if its ends relax to other places, if over 0.12 eV/Å is left on its top image, or if an atom jumps over 2.2 Å between images. In a larger cell BFGS relaxes each form and saddle to 0.01 eV/Å or for 110 steps, with a saddle kept from moving along its band. Any band still running 120 minutes into the search is stopped, and so is any relaxation at 180 minutes.", "Fixed settings of DFT's correction of a hop: it takes up to 10 quasi-Newton steps, which start from the potential's force constants and move no atom over 0.2 Å. They end once the next is predicted to change the energy by under 0.02 eV, or 0.06 after the last that is allowed, and that change is added. A saddle whose first forces reach 0.15 eV/Å (rms) is also tested by a step off it, if any step is left.", "The values leave out spin–orbit coupling.", "The remaining notes are on the crystal's structure and ground state.", "With spin–orbit coupling a gap in r²SCAN+rVV10 is usually too narrow, so it needn't be nearer the real one than the gap without."], "caution": "Some of these results are doubtful; see the notes after them.", "structure": {"origin_choice": 2, "cell": {"a": 8.255, "b": 11.661, "c": 24.681}, "sites": [["Sc", "16g", 0.125, 0.125, 0.0428], ["Sc", "16g", 0.125, 0.125, 0.3746], ["Te", "16e", 0.378, 0.125, 0.125], ["Te", "32h", 0.1247, 0.3749, 0.5419]], "relaxed_in": "r²SCAN+rVV10", "starting_structure": "a measured one from the Crystallography Open Database"}, "values": {"barrier_in_all_three_directions_eV": 1.79, "hops_calculated_in_DFT": [{"between": "Sc2 and Sc1", "length_Å": 4.11, "saddle_above_the_lowest_form_eV": 1.69}, {"between": "Sc2 and Sc1", "length_Å": 4.13, "direction": "along c", "saddle_above_the_lowest_form_eV": 1.79}], "neighbours_of_the_moving_ion": {"at_the_limiting_saddle": "3 Te at 2.71 to 3.12 Å, 3 more Te at 3.20 to 3.40 Å and 2 Sc at 3.58 to 3.64 Å", "nearest_other_atom_there": "Te at 4.55 Å", "nearest_Te_there_had_they_not_moved": "2.06 to 3.56 Å", "nearest_Te_when_it_is_on_its_lattice_site": "6 at 2.92 Å"}, "size_correction_in_the_barrier_eV": 0.0, "by_the_learned_potential_alone": {"barrier_in_all_three_directions_eV": 1.72, "energies_along_the_limiting_hop_without_size_correction_eV": [0.0, 0.38, 1.13, 1.58, 1.72, 1.62, 1.27, 0.62, 0.25], "limiting_hop_bows_by_Å": 0.0}}, "ground_state": {"method": "r²SCAN+rVV10", "program": "dft", "energy_above_hull_meV_per_atom": 0, "magnetic_order": "none"}, "notes_on_the_results": {"notes": ["The supercell has 60 atoms and repeats every 11.7 Å, with the crystal's lattice held. The vacancy is made by removing Sc³⁺, against a uniform background charge, so no polaron goes with it. The crystal's gap is too narrow to tell whether the vacancy keeps that charge, or passes some of it to the bands.", "As the potential relaxes it, without DFT, the vacancy is lowest at Sc2. It is 0.35 eV higher at Sc1.", "On the potential's vacancy and saddle, r²SCAN+rVV10 found forces of 0.09 eV/Å (rms). Relaxing them in r²SCAN+rVV10 moved atoms by up to 0.13 Å. That took 1 step for the vacancy and 1 step for the saddle.", "Of 8 candidate hops, the potential has a finished band for each. With no correction for the cell's size, it has the limiting hop's top at 1.72 eV. The lowest hops that this calculation left to the potential are one from Sc2 to Sc2, of 4.13 Å along a, with its top at 1.22 eV; one from Sc1 to Sc1, of 4.06 Å along c, at 1.42 eV; one from Sc2 to Sc1, of 4.10 Å, at 1.66 eV.", "The easiest path, which crosses the crystal along a, takes 1.26 eV, by a calculation that rests partly on structures which only the potential relaxed.", "In the supercell the potential has 1.22 eV for the saddle that limits its own easiest path, and on the same structures, with no atom moved, a second potential, PET-OMat, has 1.18 eV.", "The remaining notes are on the crystal's structure and ground state.", "In r²SCAN+rVV10, a gap as narrow as this crystal's is often half the real one, or less."]}, "run_times": {"this_property": ["The learned potential PET-MAD, relaxations and nudged elastic bands for a vacancy's hops, then single points of the smaller cell in PET-OMat (59 atoms, at least 8 paths, minima and saddles relaxed again with 239 atoms): 27 min on 16 vCPUs (AMD EPYC).", "The learned potential PET-MAD, finite-difference Hessian to precondition DFT's steps, 3 runs (59 atoms): 28 to 56 s each on 4 vCPUs, summing to 1.9 min.", "r²SCAN+rVV10 single point, 6 runs (59 atoms, 3 k-points, charged cell): 14 to 25 s each on 16 vCPUs (AMD EPYC), summing to 1.9 min.", "Together these used 7.8 vCPU-hours."]}}